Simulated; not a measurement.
{"formula": "DyCuPb", "space_group": "P6_3/mmc", "property": "band gap", "method": {"name": "HSE06, without phonons or spin–orbit coupling", "program": "our DFT code", "known_error": "In our tests HSE06 closed several narrow gaps, of up to 0.3 eV, and an optical one of 0.75 eV. A zero can also be false where the real crystal has a lower symmetry."}, "notes": ["The remaining notes are on the crystal's structure and ground state.", "A real form can lie above another if it is made at high pressure or temperature. DFT can also misrank two forms, as r²SCAN puts rutile above anatase, and hcp Co above bcc.", "Dy is calculated as trivalent, with its 4f electrons held in the core, so their moment and levels are left out. Its PAW file is pslibrary's, regenerated with an added f projector that was set by agreement with VASP.", "The ground state's values with spin–orbit coupling are our DFT code's without it, plus the changes that VASP finds in r²SCAN, since our DFT code can't add it with our PAW files that hold 4f electrons in the core."], "structure": {"cell": {"a": 4.549, "c": 7.487}, "sites": [["Dy", "2a", 0, 0, 0], ["Cu", "2c", "1/3", "2/3", 0.25], ["Pb", "2d", "1/3", "2/3", 0.75]], "relaxed_in": "r²SCAN", "starting_structure": "a calculated one from the Materials Project"}, "values": {"band_gap_eV": 0.0}, "ground_state": {"method": "r²SCAN", "program": "our DFT code", "energy_above_hull_meV_per_atom": 94, "band_gap_eV": 0.0, "band_gap_with_spin_orbit_eV": 0.0, "magnetic_order_without_4f_moments": "none"}, "notes_on_the_results": {"notes": ["The remaining notes are on the crystal's structure and ground state.", "The crystal lies 94 meV per atom above another structure of this formula, one built by analogy with a form of DyAuPb, in space group F-43m."]}, "run_times": {"this_property": ["Our DFT code, HSE06 single point with band energies (6 atoms, 144 k-points, bands at 3 k-points): 63 s on 16 vCPUs (AMD EPYC)."]}}